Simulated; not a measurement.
{"formula": "TlCu2F4", "space_group": "C2/c", "property": "relaxed structure and formation energy", "method": {"name": "r²SCAN+U (U = 3 eV on Cu)", "program": "our DFT code", "known_error": "On oxides, oxysalts and halides of mono- and divalent Cu in our tests, each left out of the fit of its elements' energies, it missed measured formation enthalpies by 0.02 eV per atom on average. Its competing phases and elements may have used any of our builds. Put on one zero, their energies agreed within 0.13 meV per atom in nine of ten, but about one magnetic run in fifty ended in another state."}, "notes": ["A learned potential took the relaxation's first steps, and DFT finished it. No distortion of lower symmetry was looked for, except any that an order of spins or orbitals brings, so the crystal may be unstable against one.", "The values with spin–orbit coupling rest on a further run, with no atom moved and the spins started along c. All the others leave it out. In our tests on six compounds, our DFT code and VASP differed by 0.01 eV per atom on average in the coupling's effect on the formation energy.", "The hull is built from a list of measured and predicted phases of these elements, in the same method. Most of those were relaxed by a learned potential and then loosely by DFT, which in a few left the potential's cell as it was.", "The energies of the metals with a U, and of O₂, F₂ and Cl₂, each have a shift that is fitted to measured formation enthalpies.", "A label such as Cu1 counts that element's sites, in the structure's order.", "The formation energy is relative to hcp Tl, Cu's fitted energy and F₂'s fitted energy.", "Its gap is called direct or indirect in the zone of the magnetic cell, which is twice as large as the crystal's primitive cell and folds its bands.", "In our tests on five chlorides and bromides, the gap in r²SCAN with a U was up to 1.5 eV too narrow. We have tested no fluoride, whose gap may be several eV too narrow.", "r²SCAN+U can choose the wrong magnetic order, or give one to a crystal that really has none.", "Where Cu is beyond divalent, the gap and the moments can be false: r²SCAN with a U gave both to LaCuO₃, whose films are paramagnetic metals (Wang et al., arXiv:2504.07369, 2025).", "With a U, an order of the d orbitals can distort a crystal far more than it really does."], "caution": "Some of these results are doubtful; see the notes after them.", "values": {"formation_energy_eV_per_atom": -1.688, "energy_above_hull_meV_per_atom": 98, "band_gap_eV": 0.74, "gap_is_direct": false, "least_direct_gap_eV": 0.8, "density_g_per_cm3": 6.53, "volume_Å3_per_atom": 14.8, "magnetic_order": "antiferromagnetic", "kind_of_order_is_decided_in_this_method": false, "net_moment_μB_per_formula_unit": 0.0, "formation_energy_with_spin_orbit_eV_per_atom": -1.66, "band_gap_with_spin_orbit_eV": 0.73, "dimensions_of_bonding": 3, "is_polar": false, "nearest_neighbours_Å": {"Cu–F": 1.9, "Tl–F": 2.75}, "neighbours": {"Tl": "8 F at 2.75 to 2.91 Å", "Cu1": "4 F (2 at 2.04 and 2 at 2.15 Å) and 2 Cu at 2.90 Å [CuF₄ square, angles 83 to 97°]", "Cu2": "6 F (2 at 1.90, 2 at 1.91 and 2 at 2.72 Å) [CuF₄ square]", "F1": "3 Cu (1 at 1.90, 1 at 2.15 and 1 at 2.72 Å, the nearest two 125° apart) and 2 Tl at 2.76 and 2.87 Å", "F2": "2 Cu at 1.91 and 2.04 Å (117° apart) and 2 Tl at 2.75 and 2.91 Å"}, "shortest_distances_of_other_pairs_Å": {"Tl–Cu": 3.41, "Tl–Tl": 3.89}, "lowest_mixture_of_other_formulas": [{"formula": "TlCuF3", "space_group": "I4/mcm", "share_of_atoms": 0.714, "formation_energy_eV_per_atom": -1.937, "structure_is_from": "our own calculations"}, {"formula": "CuF2", "space_group": "P2_1/c", "share_of_atoms": 0.214, "formation_energy_eV_per_atom": -1.878, "structure_is_from": "the Materials Project"}, {"formula": "Cu", "share_of_atoms": 0.071}], "energy_above_that_mixture_meV_per_atom": 98}, "structure": {"cell": {"a": 8.166, "b": 10.721, "c": 5.804, "beta": 125.38}, "sites": [["Tl", "4e", 0, 0.3795, 0.25], ["Cu", "4a", 0, 0, 0], ["Cu", "4c", 0.25, 0.25, 0], ["F", "8f", 0.1159, 0.1859, 0.628], ["F", "8f", 0.2348, 0.4138, 0.8599]], "relaxed_in": "r²SCAN+U (U = 3 eV on Cu)", "before_relaxation": {"source": "a calculated one from the Alexandria database", "space_group": "I4_1/a", "origin_choice": 2, "cell": {"a": 6.529, "c": 10.573}, "sites": [["Tl", "4a", 0, 0.25, 0.125], ["Cu", "8d", 0, 0, 0.5], ["F", "16f", 0.1386, 0.0019, 0.3323]]}}, "notes_on_the_results": {"notes": ["As its structure relaxed, its spins took another pattern, or gathered on other atoms, than in any order that was first compared. In most such crystals with a gap, another of our runs found a state with parallel spins that lay nearly as low, or lower. So its lead over parallel spins may not measure their coupling, and the kind of order isn't decided.", "The crystal's relaxation began in space group I4_1/a with 14 atoms in the primitive cell, and didn't keep that symmetry.", "Through its 8 F, Tl shares edges with 4 Tl and 6 Cu, and corners with 8 Cu. Through its 4 F, Cu1 shares edges with 2 Tl and 2 Cu, and corners with 4 Tl and 2 Cu (Cu–F–Cu 125°). Through its 6 F, Cu2 shares edges with 4 Tl and 4 Cu, and corners with 4 Tl and 2 Cu (Cu–F–Cu 125°).", "Another structure of this formula, one from Alexandria in space group I4_1/a, lies 13 meV per atom above the crystal.", "The lowest calculated mixture of competing phases rests on the fitted energy of Cu, with which that metal's compounds are usually off by 0.1 eV for each of its atoms, and seldom by over 0.3. Alloys and other metal-rich compounds of Cu are left out in r²SCAN+U, and one of them might lower the mixture.", "Against the structure on which the magnetic orders were first compared, the lowest one's relaxation strains the crystal by up to 13.7% and shifts atoms by up to 0.21 Å.", "Occupations of the d shells' natural orbitals, out of 1 for each spin, with U = 3 eV on Cu: Cu1, majority 1.00 × 3, 0.98, 0.95 and minority 1.00 × 2, 0.99, 0.97, 0.95; Cu2, majority 1.00 × 3, 0.99, 0.98 and minority 1.00 × 3, 0.98, 0.30.", "The electrons with a U may settle in several states, and this is the lowest that a search found in this cell. The orbitals with a U have less symmetry than the starting structure, and the atoms were free to follow."]}, "run_times": {"relaxation_and_ground_state": ["The learned potential PET-MAD, first guess at the structure, which DFT may not use (14 atoms): 10 s on 4 vCPUs (AMD EPYC).", "Our DFT code, r²SCAN+U single point, 15 runs: from 16 s (14 atoms, 5×5×5 k-mesh, light settings) to 64 s (14 atoms, 72 k-points, spin-polarised, light settings) on 4 vCPUs (Intel Xeon), summing to 9.5 min.", "Our DFT code, r²SCAN+U single point, 20 runs (spin-polarised): from 11 s (14 atoms, 5×5×5 k-mesh, light settings) to 73 s (28 atoms, 128 k-points) on 16 vCPUs, summing to 12 min.", "Our DFT code, r²SCAN+U search for the lowest filling of the orbitals, 4 runs (spin-polarised, light settings): from 59 s to 5.5 min (both of those: 28 atoms, 8 k-points) on 4 vCPUs (Intel Xeon), summing to 9.3 min.", "Our DFT code, r²SCAN+U relaxation, 10 runs (spin-polarised): from 30 s (14 atoms, 200 k-points, 7 steps) to 5.9 min (28 atoms, 96 k-points, 19 steps) on 16 vCPUs, summing to 16 min.", "Our DFT code, r²SCAN+U single point with band energies, 3 runs (28 atoms, spin-polarised): from 74 s (30 k-points, bands at 13 k-points) to 3.9 min (216 k-points, bands at 117 k-points) on 16 vCPUs (Intel Xeon), summing to 7.9 min.", "Our DFT code, r²SCAN+U+SOC single point with band energies (28 atoms, 30 k-points, bands at 13 k-points): 92 s on 16 vCPUs (Intel Xeon).", "Together these used 11 vCPU-hours."]}}